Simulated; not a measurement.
{"formula": "Zr2CBi", "space_group": "P6_3/mmc", "property": "optical response and colour of a metal", "method": {"name": "r²SCAN", "program": "dft", "known_error": "In our tests on 21 metals, its reflectance near 633 nm missed the measured one by 4 percentage points in the median, but by 19 to 28 in copper, TiN and AuAl₂, and in an earlier test by 38 in VN."}, "notes": ["The spectrum is that of independent particles, without local fields or spin–orbit coupling. The free electrons' damping isn't calculated, but taken as 0.1 eV. The transitions between bands are smeared by 0.1 eV, and their lifetimes, which would smooth peaks and dips, are left out.", "A reflectance is a flat surface's at normal incidence, and the colour is that of its mirror reflection in daylight. They and ε are means over polarisations. The film is free-standing and has that mean ε, and the sunlight is AM1.5G. The sphere is far smaller than the wavelength, and a value for a range is a mean over photon energy.", "The lowest plasmon is taken as the first energy at which ε₁ rises through zero with an ε₂ under 2, or under 5 if that zero is sharp. The strongest peak of energy loss can lie far higher. Over 8 eV ε₁ often grazes zero, so the plasmon can be many eV wide, and another zero could have counted. Its energy hasn't been tested against measurement."], "structure": {"cell": {"a": 3.478, "c": 14.372}, "sites": [["Zr", "4f", "1/3", "2/3", 0.5831], ["C", "2a", 0, 0, 0], ["Bi", "2c", "1/3", "2/3", 0.25]], "relaxed_in": "r²SCAN", "starting_structure": "a calculated one, made by putting other elements into a structure from the Materials Project or the Crystallography Open Database and relaxing it with the learned potential PET-OMat"}, "values": {"unscreened_plasma_energy_of_free_electrons_eV": 5.45, "least_unscreened_plasma_energy_over_polarisations_eV": 3.46, "polarisation_of_plasmon_and_onset": "across c", "lowest_plasmon_eV": 16.99, "interband_onset_eV": null, "reflectance_percent": {"450 nm": 44, "550 nm": 51, "633 nm": 51, "650 nm": 52}, "permittivity_at_633_nm": {"ε1": -1.4, "ε2": 16}, "interband_ε2": {"0.5 eV": 41, "0.75 eV": 32, "1 eV": 26, "1.25 eV": 25, "1.5 eV": 22, "2 eV": 16, "3 eV": 11, "5 eV": 12}, "plasmonic_quality_−ε1/ε2_at_633_nm": 0.09, "colour_CIELAB": {"L*": 77, "a*": -4, "b*": 7, "C*": 8}, "sunlight_absorbed_by_an_opaque_piece_percent": 41, "daylight_through_a_10_nm_film_percent": 30, "width_of_hyperbolic_range_eV": 0.0, "absorption_of_a_small_sphere_in_water_um2_per_um3": {"400 to 700 nm": 18, "700 to 1350 nm": 5.6}, "mean_interband_ε2_from_800_to_2500_nm": 28}, "ground_state": {"method": "r²SCAN", "program": "dft", "energy_above_hull_meV_per_atom": 1, "magnetic_order": "none"}, "notes_on_the_results": {"notes": ["The free electrons' plasma energy is 5.45 eV (6.2 across c and 3.5 along c). The plasmon is given for light polarised across c, where the crystal conducts best. That polarisation's ε₁ first rises through zero at 2.79 eV, but with an ε₂ of 10 that is too damped to count as a plasmon. The lowest zero that is sharp, or has little loss, is the plasmon at 16.99 eV.", "Up to 8 eV, the mean ε₂ of the transitions between bands has a local peak of 13 at 4.6 eV. For light polarised across c, the ε₂ of the transitions between bands is already over 1 at 0.3 eV, the lowest energy that is looked at, so no onset is given. A clear window, in which it stays under 1 just above the plasmon, is looked for only where the plasmon lies under 5 eV.", "At 633 nm, by axis, ε is −3.8 + 18i across c and 3.3 + 12i along c. Depending on the polarisation, it reflects 57% across c and 40% along c, a contrast of 16 points by the unrounded values.", "The absorption of a small sphere of it in water has no strong, clear peak between 0.5 and 5 eV, but rises to 45 μm² per μm³ by 5 eV. The sphere's plasmon needs ε₁ near −3.5 and a small ε₂.", "From 1.78 eV to 2.79 eV, ε₁ is negative for one polarisation and positive for another, and that is the widest of several such stretches. But to count as hyperbolic it has to be larger in size than ε₂ in both, and no such range is 0.05 eV wide. Within that stretch it comes nearest at 2.44 eV, where ε is −5.0 + 13i across c and 9.5 + 18i along c."]}, "run_times": {"this_property": ["r²SCAN single point with independent-particle optics (8 atoms, 441 k-points, 110 bands, k·p interpolation between the k-points): 61 s on 4 vCPUs (AMD EPYC)."]}}